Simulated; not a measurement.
{"formula": "MgMnZn6", "space_group": "Pmm2", "property": "magnetocrystalline anisotropy and orbital moments", "method": {"name": "r²SCAN with spin–orbit coupling, in the projected form, by second variation, summed by tetrahedra", "program": "dft", "known_error": "On 20 ferromagnetic metals in our tests, given their measured structures and orders, it had the measured easy direction for 16 and the anisotropy constant within a factor of two for 10, but another order can reverse its sign. r²SCAN has no unique form for spins that can tilt. On 60 random magnets with small cells, in the DFT code but with smearing, older PAW data and coarser k-meshes, the spin–orbit part in its multicollinear form, which we trust less, differed from the projected form's by a median of 21%, and had the other sign for 6. In the projected form, second variation came within 10% of self-consistent runs for 56 of the 58 of those that had both."}, "notes": ["The remaining notes are on the crystal's structure and ground state.", "r²SCAN can give a metal moments that are too large, or that the real one lacks, and can choose the wrong order."], "caution": "Some of these results are doubtful; see the notes after them.", "structure": {"cell": {"a": 4.3, "b": 5.579, "c": 4.948}, "sites": [["Mg", "1a", 0, 0, 0], ["Mn", "1d", 0.5, 0.5, 0.2863], ["Zn", "1b", 0, 0.5, 0.9632], ["Zn", "1c", 0.5, 0, 0.3624], ["Zn", "2g", 0, 0.2589, 0.4839], ["Zn", "2h", 0.5, 0.2632, 0.804]], "relaxed_in": "r²SCAN", "starting_structure": "a calculated one from the Alexandria database"}, "values": {"anisotropy_constant_MJ_per_m3": 0.063, "anisotropy_energy_meV_per_magnetic_atom": 0.046, "easy_axis": "a", "hard_axis": "[0 1 0.11]", "direction_is_clear_of_the_k_point_error": false, "spin_magnetisation_T": 0.38, "orbital_moments_μB": {"spins along a": {"Mn": 0.012}, "spins along [0 −0.09 1]": {"Mn": 0.01}}}, "ground_state": {"method": "r²SCAN", "program": "dft", "energy_above_hull_meV_per_atom": 52, "magnetic_order": "ferromagnetic", "kind_of_order_is_decided_in_this_method": false}, "notes_on_the_results": {"notes": ["Spin–orbit coupling is added to the collinear state by second variation. In r²SCAN the spin moments within atomic spheres are Mn 3.86 μB.", "The easiest direction comes out as a. Spins along [0 −0.09 1] cost 0.046 meV per magnetic atom more, and along [0 1 0.11], the hardest, 0.056. The barrier between the first two is K = 0.063 MJ/m³, to within about 0.035 from the k-points and how they are summed. K is too near its error, so which direction is easier isn't settled.", "In meV per magnetic atom, the energy along [0 −0.09 1] less that along a is made of +0.0371 from spin–orbit coupling in second variation with smearing, −0.0003 from removing the smearing and +0.0096 from the dipolar fields between the atoms (without a sample's shape). Half the change in each element's spin–orbit energy is Mg +0.0000, Mn +0.0167, Zn +0.0207. That splits what two elements cause together equally between them, and would add up to the first part if second order were exact.", "Orbital moments are means over a site's atoms, projected on orthogonalised (Löwdin) atomic orbitals, in second variation, and positive where parallel to the atom's spin.", "The anisotropy field 2|K|/M would be 0.41 T and the hardness 0.74, but no field, magnetic hardness or energy product is given as a value, since K's sign isn't settled.", "The dipolar part is summed over the spin density of the run without spin–orbit coupling. It leaves out each atom's field on itself, taking an atom to be all the points that lie nearest to it. With touching spheres as the atoms, it would be +0.0093 meV per magnetic atom, in place of +0.0096.", "In its projected form, r²SCAN sees the spin density only along the direction that is being tested, so a tilt of the spins away from that direction has no exchange field.", "The finest k-mesh has 1,568 points. The directions' energies are summed on it by tetrahedra, which have no smearing but converge more slowly with the k-mesh. The density, the spin and orbital moments and the elements' shares have a Gaussian smearing of 0.1 eV. The PAW data and the cutoff, of 528 eV, are the defaults of the DFT code.", "The anisotropy is for 0 K, and includes the dipolar energy. We haven't tested the orbital moments against measurements. The anisotropy belongs to the distorted crystal, and can be quite different in space group Amm2, with which the relaxation began.", "The remaining notes are on the crystal's structure and ground state.", "The crystal's relaxation began in space group Amm2 with 8 atoms in the primitive cell, and didn't keep that symmetry.", "The magnetic order is undecided, since an order that lay near or below parallel spins in rougher runs has no final run on this structure."]}, "run_times": {"this_property": ["r²SCAN single point (16 atoms, 196 k-points, spin-polarised): 99 s on 8 vCPUs (Intel Xeon).", "NumPy and SciPy, dipolar sum over the spin density: 7 s on 8 vCPUs (Intel Xeon).", "r²SCAN single point with force-theorem magnetic anisotropy, continued from the converged state (16 atoms, 196 k-points, 1,568-point k-mesh for the non-self-consistent bands, spin-polarised): 26 min on 8 vCPUs (Intel Xeon).", "Together these used 3.7 vCPU-hours."]}}